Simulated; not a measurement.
{"formula": "Y2Ti2SiO9", "space_group": "C2/m", "property": "spin–orbit splittings at the band edges", "method": {"name": "r²SCAN with spin–orbit coupling", "program": "dft", "known_error": "In our tests on 11 semiconductors with no atom heavier than tellurium, r²SCAN's split-off energies were typically 5% under the measured ones (in Carrier and Wei, arXiv:cond-mat/0403409), while its gaps are usually too narrow, and its spin splittings have had only one test against measurement (Sakano et al., arXiv:1205.3005)."}, "notes": ["The bands, and so the gap, were made self-consistent with spin–orbit coupling, with no atom moved.", "The crystal has an inversion, which with time reversal keeps every level twofold, so no band's spins are split.", "Coordinates of k are in the reciprocal axes of the conventional cell.", "The remaining notes are on the crystal's structure and ground state.", "In a wide-gap oxide of Ti, V, Nb, Ta, Mo or W, the gap in r²SCAN is typically 0 to 15% below the measured edge of absorption, by our tests."], "values": {"r²SCAN_gap_without_the_coupling_eV": 3.08, "r²SCAN_gap_with_the_coupling_eV": 3.07, "valence_top_at": "near k = (0.31, 0.15, −0.31)", "conduction_bottom_at": "Γ", "valence_spin_splitting_meV": 0, "valence_spin_splitting_coefficient_α_eV_Å": 0, "conduction_spin_splitting_meV": 0, "conduction_spin_splitting_coefficient_α_eV_Å": 0}, "structure": {"cell": {"a": 16.474, "b": 5.674, "c": 7.399, "beta": 111.08}, "sites": [["Y", "4i", 0.1045, 0, 0.6714], ["Y", "4i", 0.2139, 0, 0.3085], ["Ti", "4g", 0, 0.2412, 0], ["Ti", "4i", 0.4165, 0, 0.5454], ["Si", "4i", 0.3313, 0, 0.0046], ["O", "4h", 0, 0.2698, 0.5], ["O", "4i", 0.0112, 0, 0.1815], ["O", "4i", 0.2316, 0, 0.8721], ["O", "4i", 0.3454, 0, 0.2329], ["O", "4i", 0.4794, 0, 0.8119], ["O", "8j", 0.1256, 0.2591, 0.0485], ["O", "8j", 0.1636, 0.2525, 0.4842]], "relaxed_in": "r²SCAN", "starting_structure": "a guess, made by putting other elements into another crystal's structure, and relaxing or resizing it with learned potentials"}, "ground_state": {"method": "r²SCAN", "program": "dft", "energy_above_hull_meV_per_atom": 45, "magnetic_order": "none"}, "notes_on_the_results": {"notes": ["Without the coupling, neither edge is a threefold level that lies clear of the other bands, so no split-off energy is given."]}, "run_times": {"this_property": ["r²SCAN+SOC single point with band energies (28 atoms, 36 k-points, with a search for the band edges over many further k-points): 23 s on 16 vCPUs (AMD EPYC)."]}}